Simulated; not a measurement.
{"formula": "ScF3", "space_group": "Pm-3m", "property": "the elastic constants, and the bulk, shear and Young's moduli, in a hybrid", "method": {"name": "small strains in a hybrid, starting from the crystal as relaxed in B3LYP", "program": "dft", "run_in": "B3LYP", "as_run": ["The DFT code strained the relaxed crystal in B3LYP. Its stresses are corrected for a coarse k-mesh by runs of r²SCAN."], "in_general": "The crystal is strained slightly along each independent direction, in the hybrid that relaxed it and its own magnetic order. Each cell's atoms are relaxed on a coarse k-mesh, and r²SCAN's change of stress on a fine one corrects for that, except in a magnetic or correlated insulator, or where a strain nearly closes r²SCAN's gap. The moduli are Hill's means at 0 K. The DFT code relaxes the crystal and each strained cell's atoms, and gives the stresses. Our own scripts combine them and fit the constants."}, "notes": ["The DFT code strained the relaxed crystal in B3LYP. Its stresses are corrected for a coarse k-mesh by runs of r²SCAN."], "caution": "Some of these results are doubtful; see the notes after them.", "values": {"bulk_modulus_in_GPa": 94, "shear_modulus_in_GPa": 43, "Young's_modulus_in_GPa": 113}, "structure": {"cell": {"a": 4.054}, "sites": [["Sc", "1a", 0, 0, 0], ["F", "3d", 0.5, 0, 0]], "relaxed_in": "B3LYP", "starting_structure": "a measured one from the Crystallography Open Database"}, "notes_on_the_results": {"notes": ["Elastic constants in GPa (atoms relaxed under strains of about 1%): C₁₁ = 245, C₁₂ = 19.1, C₄₄ = 19.7.", "A polycrystal, by Hill's mean: bulk modulus 94.4 GPa, shear modulus 43.2 GPa, Young's modulus 113 GPa, Poisson's ratio 0.30. The crystal is so anisotropic that the mean is only a rough guide, since Reuss's and Voigt's bounds put the shear modulus between 29.5 and 57.0 GPa.", "Held at the hybrid's lattice and not its own, and with its atoms relaxed, r²SCAN gives a bulk modulus of 91.1 GPa and a shear modulus of 43.0 GPa."]}, "run_times": {"this_calculation": ["r²SCAN relaxation in a fixed cell for the elastic constants, 3 runs (4 atoms, 256 k-points, 1 step): 3 to 5 s each on 4 vCPUs, summing to 12 s.", "B3LYP relaxation in a fixed cell for the elastic constants, 2 runs (4 atoms, 54 k-points, 1 step): 4 s each on 16 vCPUs (AMD EPYC).", "r²SCAN single point for the elastic constants, 4 runs (4 atoms): from 1 s (54 k-points) to 3 s (256 k-points) on 4 vCPUs (Intel Xeon), summing to 8 s.", "Together these used 3.5 vCPU-minutes."]}}